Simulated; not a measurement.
{"formula": "Ti2Ni2Rh", "space_group": "P4/mbm", "property": "plasma frequency and Fermi velocity", "method": {"name": "r²SCAN", "program": "The DFT code and BoltzTraP2 26.3.1", "known_error": "In our tests on 28 metals, its plasma frequencies missed the measured ones by 13% in the median and were mostly too high, most of all in the magnets Fe and FeSn, at 1.7 and 2.6 times the measured."}, "notes": ["BoltzTraP2 interpolated the bands from 396 irreducible k-points. The sums over the Fermi surface are at 300 K, without spin–orbit coupling. The plasma frequency is Drude's, unscreened. All electrons are taken to have one mean free path λ, which isn't calculated. Correlations that make electrons heavier are left out."], "values": {"plasma_frequency_eV": 3.6, "rms_fermi_velocity_1e5_m_per_s": 2.59, "resistivity_times_mean_free_path_1e-16_ohm_m2": 10.8, "lowest_plasma_frequency_eV": 3.5, "highest_plasma_frequency_eV": 3.79, "resistivity_times_mean_free_path_along_best_axis_1e-16_ohm_m2": 10.5, "resistivity_times_mean_free_path_along_worst_axis_1e-16_ohm_m2": 11.0}, "structure": {"cell": {"a": 6.726, "c": 2.931}, "sites": [["Ti", "4g", 0.1767, 0.6767, 0], ["Ni", "4h", 0.3751, 0.8751, 0.5], ["Rh", "2b", 0, 0, 0.5]], "relaxed_in": "r²SCAN", "starting_structure": "a calculated one from the Alexandria database"}, "ground_state": {"method": "r²SCAN", "program": "dft", "energy_above_hull_meV_per_atom": 95, "magnetic_order": "none"}, "notes_on_the_results": {"notes": ["The plasma frequency is 3.50 eV in the ab plane and 3.79 along c, with a root mean square of 3.60. On their own k-mesh, these sums have 0.99 states per eV and atom at the Fermi level.", "The resistivity times λ is 11.0 × 10⁻¹⁶ Ω m² in the ab plane and 10.5 along c, with a harmonic mean of 10.8."]}, "run_times": {"this_property": ["r²SCAN single point with band energies (10 atoms, 350 k-points, bands at 72 k-points): 30 s on 4 vCPUs (Intel Xeon).", "r²SCAN single point with band energies, 4 runs (10 atoms, 350 k-points): from 8 s (bands at 160 k-points) to 11 s (bands at 320 k-points) on 16 vCPUs (Intel Xeon), summing to 41 s.", "BoltzTraP2, band interpolation and Boltzmann transport, 3 runs (10 atoms): from 3 s (9 bands, 72 irreducible k-points) to 6 s (10 bands, 396 irreducible k-points) on 4 vCPUs (AMD EPYC), summing to 12 s.", "Together these used 14 vCPU-minutes."]}}